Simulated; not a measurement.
{"formula": "K3Cu2MgCl9", "space_group": "P-3m1", "property": "magnetic ground state among collinear orders", "method": {"name": "r²SCAN", "program": "dft", "known_error": "On insulators without a U in our tests, it told rightly whether a magnet has a net moment or is an antiferromagnet in 124 of 135, missed measured ordered moments by 0.4 μB on average, and gave an order to 9 of 22 that really have none. Its competing phases and elements may have used any of our builds. Put on one zero, their energies agreed within 0.13 meV per atom in nine of ten, but about one magnetic run in fifty ended in another state."}, "notes": ["The moments are spins alone, and a site's is that within a sphere whose radius is about 0.4 of its atom's shortest bond.", "A label such as Cl1 counts that element's sites, in the structure's order."], "caution": "Some of these results are doubtful; see the notes after them.", "structure": {"cell": {"a": 6.887, "c": 8.447}, "sites": [["K", "1a", 0, 0, 0], ["K", "2d", "1/3", "2/3", 0.3359], ["Cu", "2d", "1/3", "2/3", 0.8398], ["Mg", "1b", 0, 0, 0.5], ["Cl", "3e", 0.5, 0, 0], ["Cl", "6i", 0.1687, 0.8313, 0.6715]], "relaxed_in": "r²SCAN", "starting_structure": "a calculated one from the Alexandria database"}, "values": {"magnetic_order": "antiferromagnetic", "kind_of_order_is_decided_in_this_method": false, "net_moment_μB_per_formula_unit": 0.0, "site_moments_μB": {"Cu": [0.49, -0.49], "Cl1": [0.11, -0.11, 0.0], "Cl2": [0.04, -0.04]}, "list_of_orders": [{"order": "the ground state's order (spins opposed in 1/3 of the Cu–Cu pairs at 4.83 Å and 1/3 at 6.96 Å)", "energy_meV_per_magnetic_atom": -19.7}, {"order": "spins opposed in 1/3 of the Cu–Cu pairs at 4.83 Å and 2/3 at 6.96 Å", "energy_meV_per_magnetic_atom": -19.0}, {"order": "spins opposed in none of the Cu–Cu pairs at 4.83 Å and all at 6.96 Å", "energy_meV_per_magnetic_atom": -1.8}, {"order": "parallel spins", "energy_meV_per_magnetic_atom": 0}]}, "ground_state": {"method": "r²SCAN", "program": "dft", "energy_above_hull_meV_per_atom": 49}, "notes_on_the_results": {"notes": ["By their coarse meshes of k-points, the list's energies can be several meV off.", "The magnetic order is undecided, since the states that were compared may fill their orbitals differently. The values are for the one that ends lowest. Spins are opposed in 1/3 of the Cu–Cu pairs at 4.81 Å. The spins form (100) layers 2.0 to 4.0 Å apart, two up and two down. The pairs that Cl bridges at over 140° are Cu–Cl–Cu at 4.81 Å (180°), 1/3 opposed.", "This is the lowest state found from nine collinear starts. The list's distances and energies, per Cu, are from rougher runs with fewer k-points, on the structure relaxed from parallel spins. With the two compared states relaxed and with the full k-points, this state lies 29 meV per Cu below parallel spins. The list leaves out further states, from +17.2 up.", "This order drops a symmetry axis through the Cu ions, whose partly filled d level can then take a filling of its orbitals that parallel spins may have missed. So its difference from parallel spins may not be a coupling of the spins, and the order is in doubt.", "In its magnetic order, a distortion strains the crystal by up to 1.1% and shifts atoms by up to 0.06 Å, which is averaged out in the structure that is given. Before that averaging, Cu has 6 Cl at 2.35 to 2.46 Å.", "Without a U, the gap in r²SCAN of a compound with moments on an open d shell can be several times too narrow."]}}